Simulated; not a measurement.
{"formula": "Ca2Pd8As", "space_group": "Amm2", "property": "optical response and colour of a metal", "method": {"name": "r²SCAN", "program": "dft", "known_error": "In our tests on 21 metals, its reflectance near 633 nm missed the measured one by 4 percentage points in the median, but by 19 to 28 in copper, TiN and AuAl₂, and in an earlier test by 38 in VN."}, "notes": ["The spectrum is that of independent particles, without local fields or spin–orbit coupling. The free electrons' damping isn't calculated, but taken as 0.1 eV. The transitions between bands are smeared by 0.1 eV, and their lifetimes, which would smooth peaks and dips, are left out.", "A reflectance is a flat surface's at normal incidence, and the colour is that of its mirror reflection in daylight. They and ε are means over polarisations. The film is free-standing and has that mean ε, and the sunlight is AM1.5G. The sphere is far smaller than the wavelength, and a value for a range is a mean over photon energy.", "The lowest plasmon is taken as the first energy at which ε₁ rises through zero with an ε₂ under 2, or under 5 if that zero is sharp."], "structure": {"cell": {"a": 4.332, "b": 17.491, "c": 5.331}, "sites": [["Ca", "4d", 0, 0.1232, 0], ["Pd", "2a", 0, 0, 0.4945], ["Pd", "2b", 0.5, 0, 0.1537], ["Pd", "4d", 0, 0.2058, 0.4982], ["Pd", "4e", 0.5, 0.1149, 0.49], ["Pd", "4e", 0.5, 0.2498, 0.7464], ["As", "2b", 0.5, 0, 0.7196]], "relaxed_in": "r²SCAN", "starting_structure": "a calculated one, made by putting other elements into a structure from the Materials Project or the Crystallography Open Database and relaxing it with the learned potential PET-OMat"}, "values": {"unscreened_plasma_energy_of_free_electrons_eV": 3.47, "least_unscreened_plasma_energy_over_polarisations_eV": 2.38, "polarisation_of_plasmon_and_onset": "along a", "lowest_plasmon_eV": null, "interband_onset_eV": null, "reflectance_percent": {"450 nm": 55, "550 nm": 61, "633 nm": 61, "650 nm": 61}, "permittivity_at_633_nm": {"ε1": -6.9, "ε2": 20}, "interband_ε2": {"0.5 eV": 56, "0.75 eV": 46, "1 eV": 43, "1.25 eV": 33, "1.5 eV": 28, "2 eV": 20, "3 eV": 9.8, "5 eV": 4.5}, "plasmonic_quality_−ε1/ε2_at_633_nm": 0.34, "colour_CIELAB": {"L*": 82, "a*": -2, "b*": 5, "C*": 5}, "sunlight_absorbed_by_an_opaque_piece_percent": 37, "daylight_through_a_10_nm_film_percent": 25, "width_of_hyperbolic_range_eV": 0.0, "absorption_of_a_small_sphere_in_water_um2_per_um3": {"400 to 700 nm": 20, "700 to 1350 nm": 4.7}, "mean_interband_ε2_from_800_to_2500_nm": 40}, "ground_state": {"method": "r²SCAN", "program": "dft", "energy_above_hull_meV_per_atom": 40, "magnetic_order": "none"}, "notes_on_the_results": {"notes": ["The free electrons' plasma energy is 3.47 eV (4.0 along a, 2.4 along b and 3.8 along c). The plasmon is given for light polarised along a, where the crystal conducts best. That polarisation's ε₁ first rises through zero at 6.11 eV, but with an ε₂ of 2.9 that is too damped to count as a plasmon. With such a loss a zero counts only if its width is under a fifth of its energy, and this one's width is 4.90 eV. That polarisation has no plasmon up to 24 eV.", "For light polarised along a, the ε₂ of the transitions between bands is already over 1 at 0.3 eV, the lowest energy that is looked at, so no onset is given.", "At 633 nm, depending on the polarisation, it reflects 61% along a, 57% along b and 66% along c, a contrast of 8 points by the unrounded values.", "The absorption of a small sphere of it in water has no strong, clear peak between 0.5 and 5 eV, but rises to 98 μm² per μm³ by 5 eV. The sphere's plasmon needs ε₁ near −3.5 and a small ε₂.", "From 6.61 eV to 8 eV, the highest that is looked at, ε₁ is negative for one polarisation and positive for another, and that is the widest of several such stretches. But to count as hyperbolic it has to be larger in size than ε₂ in both, and no such range is 0.05 eV wide. Within that stretch it comes nearest at 7.92 eV, where ε is 0.78 + 2.5i along a, 0.09 + 2.4i along b and −0.65 + 2.4i along c."]}, "run_times": {"this_property": ["r²SCAN single point with independent-particle optics (11 atoms, 320 k-points, 160-point k-mesh for the optics, 201 bands, k·p interpolation between the k-points): 3.0 min on 4 vCPUs (AMD EPYC)."]}}